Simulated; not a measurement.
{"formula": "Ba3Sr2CaTe6", "space_group": "C2/m", "property": "spin–orbit splittings at the band edges", "method": {"name": "r²SCAN with spin–orbit coupling", "program": "dft", "known_error": "In our tests on 11 semiconductors with no atom heavier than tellurium, r²SCAN's split-off energies were typically 5% under the measured ones (in Carrier and Wei, arXiv:cond-mat/0403409), while its gaps are usually too narrow, and its spin splittings have had only one test against measurement (Sakano et al., arXiv:1205.3005)."}, "notes": ["The bands, and so the gap, were made self-consistent with spin–orbit coupling, with no atom moved.", "The crystal has an inversion, which with time reversal keeps every level twofold, so no band's spins are split.", "Coordinates of k are in the reciprocal axes of the conventional cell.", "The remaining notes are on the crystal's structure and ground state.", "The gap in r²SCAN+rVV10 is typically 20 to 30% too narrow, by our tests.", "With spin–orbit coupling a gap in r²SCAN+rVV10 is usually too narrow, so it needn't be nearer the real one than the gap without."], "values": {"r²SCAN_gap_without_the_coupling_eV": 1.93, "r²SCAN_gap_with_the_coupling_eV": 1.68, "valence_top_at": "Γ", "conduction_bottom_at": "zone-boundary point k = (1, 0, 0)", "valence_spin_splitting_meV": 0, "valence_spin_splitting_coefficient_α_eV_Å": 0, "conduction_spin_splitting_meV": 0, "conduction_spin_splitting_coefficient_α_eV_Å": 0}, "structure": {"cell": {"a": 20.933, "b": 4.799, "c": 9.611, "beta": 103.37}, "sites": [["Ba", "2a", 0, 0, 0], ["Ba", "4i", 0.3326, 0, 0.6656], ["Sr", "4i", 0.3344, 0, 0.1681], ["Ca", "2c", 0, 0, 0.5], ["Te", "4i", 0.1603, 0, 0.5886], ["Te", "4i", 0.1697, 0, 0.0762], ["Te", "4i", 0.4979, 0, 0.266]], "relaxed_in": "r²SCAN+rVV10", "starting_structure": "a calculated one from the Alexandria database"}, "ground_state": {"method": "r²SCAN+rVV10", "program": "dft", "energy_above_hull_meV_per_atom": 17, "magnetic_order": "none"}, "notes_on_the_results": {"notes": ["Without the coupling, the valence edge at Γ has three levels within 39 meV. With it, the second pair of levels there lies 27 meV lower than the first, and the third 513 meV lower. The closest fit to one threefold level has a split-off energy of 499 meV. That doesn't count as a value, since without the coupling another level lies 464 meV lower, and the coupling here may be strong enough to mingle the two.", "Without the coupling, the conduction edge isn't a threefold level that lies clear of the other bands, so it gets no split-off energy."]}, "run_times": {"this_property": ["r²SCAN single point, 2 runs (12 atoms): 14 s (24 k-points) and 36 s (96 k-points) on 4 vCPUs (AMD EPYC).", "r²SCAN single point with band energies, 2 runs (12 atoms, 24 k-points): 13 s (bands at 44 k-points) and 17 s (bands at 74 k-points) on 16 vCPUs (AMD EPYC).", "r²SCAN single point with band energies (12 atoms, 24 k-points, bands at 11 k-points): 19 s on 4 vCPUs (AMD EPYC).", "r²SCAN+SOC single point with band energies (12 atoms, 24 k-points, with a search for the band edges over many further k-points): 29 s on 16 vCPUs (AMD EPYC).", "Together these used 20 vCPU-minutes."]}}